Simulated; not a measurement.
{"formula": "Ba4SrAg5", "space_group": "P4/mmm", "property": "relaxed structure and formation energy", "method": {"name": "r²SCAN", "program": "dft", "known_error": "On alloys and other crystals with few anions or none in our tests, it missed measured formation enthalpies by 0.05 eV per atom and volumes by 1.5% on average. Its competing phases and elements may have used any of our builds. Put on one zero, their energies agreed within 0.13 meV per atom in nine of ten, but about one magnetic run in fifty ended in another state."}, "notes": ["A learned potential took the relaxation's first steps, and DFT finished it. No distortion of lower symmetry was looked for, except any that an order of spins or orbitals brings, so the crystal may be unstable against one.", "The hull is built from a list of measured and predicted phases of these elements, in the same method. Most of those were relaxed by a learned potential and then loosely by DFT, which in a few left the potential's cell as it was.", "In our tests the cohesive energies of 22 transition metals missed by 0.4 eV per atom on average, and a compound carries its elements' errors in proportion.", "The states at the Fermi level are averaged over about 0.1 eV.", "A label such as Ba1 counts that element's sites, in the structure's order.", "The formation energy is relative to bcc Ba, fcc Sr (ferromagnetic in r²SCAN, unlike the real metal; the moments lower that metal by about 8 meV per Sr atom) and fcc Ag.", "Our list of phases has no other structure of this formula, so none was compared."], "structure": {"cell": {"a": 4.046, "c": 20.213}, "sites": [["Ba", "2g", 0, 0, 0.1951], ["Ba", "2g", 0, 0, 0.3983], ["Sr", "1a", 0, 0, 0], ["Ag", "1d", 0.5, 0.5, 0.5], ["Ag", "2h", 0.5, 0.5, 0.0878], ["Ag", "2h", 0.5, 0.5, 0.297]], "relaxed_in": "r²SCAN", "before_relaxation": {"source": "a calculated one from the Alexandria database", "space_group": "P4/mmm", "cell": {"a": 4.107, "c": 20.279}, "sites": [["Ba", "2g", 0, 0, 0.1947], ["Ba", "2g", 0, 0, 0.3978], ["Sr", "1a", 0, 0, 0], ["Ag", "1d", 0.5, 0.5, 0.5], ["Ag", "2h", 0.5, 0.5, 0.0871], ["Ag", "2h", 0.5, 0.5, 0.2962]]}}, "values": {"formation_energy_eV_per_atom": -0.226, "energy_above_hull_meV_per_atom": 45, "cohesive_energy_eV_per_atom": 2.66, "band_gap_eV": 0.0, "states_at_fermi_level_per_eV_per_atom": 0.89, "unenhanced_sommerfeld_coefficient_mJ_per_K2_per_mol_of_atoms": 2.1, "density_g_per_cm3": 5.9, "volume_Å3_per_atom": 33.09, "magnetic_order": "none", "dimensions_of_bonding": 3, "is_polar": false, "nearest_neighbours_Å": {"Sr–Ag": 3.37, "Ba–Ag": 3.52}, "neighbours": {"Ba1": "8 Ag (4 at 3.53 and 4 at 3.59 Å), 1 Sr at 3.94 Å and 5 Ba (4 at 4.05 and 1 at 4.11 Å)", "Ba2": "8 Ag at 3.52 Å and 6 Ba (4 at 4.05 and 2 at 4.11 Å)", "Sr": "8 Ag at 3.37 Å and 2 Ba at 3.94 Å", "Ag1": "8 Ba at 3.52 Å", "Ag2": "4 Sr at 3.37 Å, 1 Ag at 3.55 Å and 4 Ba at 3.59 Å", "Ag3": "8 Ba (4 at 3.52 and 4 at 3.53 Å)"}, "lowest_mixture_of_other_formulas": [{"formula": "BaAg", "space_group": "Pnma", "share_of_atoms": 0.8, "formation_energy_eV_per_atom": -0.267, "structure_is_from": "the Materials Project"}, {"formula": "SrAg", "space_group": "Pnma", "share_of_atoms": 0.2, "formation_energy_eV_per_atom": -0.289, "structure_is_from": "the Materials Project"}], "energy_above_that_mixture_meV_per_atom": 45}, "notes_on_the_results": {"notes": ["No lower state came from starting with parallel spins."]}, "run_times": {"relaxation_and_ground_state": ["The learned potential PET-MAD, first guess at the structure, which DFT may not use (10 atoms): 10 s on 4 vCPUs (AMD EPYC).", "r²SCAN single point, 5 runs (10 atoms): from 8 s (98 k-points, light settings) to 23 s (32 k-points, spin-polarised) on 4 vCPUs (AMD EPYC), summing to 78 s.", "r²SCAN relaxation (10 atoms, 128 k-points, 4 steps): 11 s on 16 vCPUs (AMD EPYC).", "r²SCAN single point with band energies (10 atoms, 128 k-points, bands at 96 k-points): 15 s on 16 vCPUs (AMD EPYC).", "Together these used 13 vCPU-minutes."]}}